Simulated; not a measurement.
{"formula": "HgGa4P4Se", "space_group": "R3m", "property": "Bader charges", "method": {"name": "r²SCAN, with Bader's analysis of the density", "program": "our DFT code", "known_error": "In our tests on over 100 crystals, our DFT code's and VASP's mean charges of an element differed by 0.01 e in the median, and by about 0.3 e at most, in perchlorates, where our DFT code's match a calculation with all the electrons."}, "notes": ["Sites are numbered by element in the order of the structure's list, and are given only where an element's atoms differ by 0.05 e or more.", "A Bader charge is not an oxidation state: in a salt it's usually smaller, and in an alloy it also counts how the atoms share the space.", "Our own script averages the atoms' charges, and gives any maximum of the density on a bond between two like atoms of a non-metal or metalloid to those atoms.", "The values leave out spin–orbit coupling.", "The remaining notes are on the crystal's structure and ground state.", "With spin–orbit coupling a gap in r²SCAN is usually too narrow, so it needn't be nearer the real one than the gap without."], "caution": "The crystal's structure or ground state is in some doubt; see the notes after the results.", "values": {"mean_charges_e": {"Hg": 0.35, "Ga": 0.92, "P": -0.85, "Se": -0.63}, "charges_of_unlike_sites_e": {"Ga1": 0.9, "Ga2": 0.92, "Ga3": 0.97, "Ga4": 0.91, "P1": -0.71, "P2": -0.89, "P3": -0.91, "P4": -0.91}, "mean_basin_volumes_Å3": {"Hg": 24.8, "Ga": 15.0, "P": 26.0, "Se": 27.9}}, "structure": {"cell": {"a": 3.904, "c": 49.27}, "sites": [["Hg", "3a", 0, 0, 0], ["Ga", "3a", 0, 0, 0.1919], ["Ga", "3a", 0, 0, 0.398], ["Ga", "3a", 0, 0, 0.5885], ["Ga", "3a", 0, 0, 0.795], ["P", "3a", 0, 0, 0.0494], ["P", "3a", 0, 0, 0.2399], ["P", "3a", 0, 0, 0.4461], ["P", "3a", 0, 0, 0.843], ["Se", "3a", 0, 0, 0.6374]], "relaxed_in": "r²SCAN", "starting_structure": "a calculated one, made by putting other elements into a structure from the Materials Project or the Crystallography Open Database and relaxing it with the learned potential PET-OMat"}, "ground_state": {"method": "r²SCAN", "program": "our DFT code", "energy_above_hull_meV_per_atom": 29, "magnetic_order": "none"}, "notes_on_the_results": {"notes": ["The remaining notes are on the crystal's structure and ground state.", "Without spin–orbit coupling, a narrow gap in r²SCAN of a compound of Sb, Te, Hg or Tl can be too wide as well as too narrow."]}, "run_times": {"this_property": ["Our DFT code, r²SCAN single point with Bader charges (10 atoms, 200 k-points): 16 s on 4 vCPUs (AMD EPYC)."]}}